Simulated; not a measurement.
{"formula": "KLi2SbCl6", "space_group": "R-3", "property": "refractive index and optical absorption", "method": {"name": "r²SCAN+rVV10 by independent particles, moved to HSE06's gap, without excitons, local fields, phonons or spin–orbit coupling", "program": "dft", "known_error": "In our tests on 54 crystals with direct gaps over 1.2 eV, it missed the refractive index measured below the gap by 3% on average, while Abbe numbers were about a quarter too high, and absorption near the edge was often only half the measured."}, "notes": ["If p, d or f levels of Sb form a band edge, spin–orbit coupling mixes them, which can brighten a weak or forbidden transition, though not one that parity forbids, and can shrink the spread between polarisations.", "The onsets rest on HSE06's gap, which is too narrow in such halides, and leave out excitons, which lower a real edge and so take back part of that error. In our tests on five, that gap lay from 1.5 eV under the measured edge of absorption to 0.3 above it.", "Coordinates of k are in the reciprocal axes of the conventional cell.", "The remaining notes are on the crystal's structure and ground state.", "The gap of a halide in r²SCAN+rVV10 is typically 25 to 35% too narrow, by our tests.", "With spin–orbit coupling a gap in r²SCAN+rVV10 is usually too narrow, so it needn't be nearer the real one than the gap without."], "caution": "Some of these results are doubtful; see the notes after them.", "structure": {"cell": {"a": 6.508, "c": 22.186}, "sites": [["K", "3a", 0, 0, 0], ["Li", "6c", 0, 0, 0.1718], ["Sb", "3b", 0, 0, 0.5], ["Cl", "18f", -0.0007, 0.3425, 0.565]], "relaxed_in": "r²SCAN+rVV10", "starting_structure": "a calculated one from the Alexandria database"}, "values": {"refractive_index_at_long_wavelengths": 1.83, "electronic_permittivity": 3.34, "refractive_index_at_589_nm": 1.89, "refractive_index_at_589_nm_by_polarisation": {"across c": 1.91, "along c": 1.86}, "birefringence_at_long_wavelengths": 0.045, "birefringence_at_589_nm": 0.049, "abbe_number": 18, "onset_of_direct_absorption_at_1_per_μm_eV": 4.2, "onset_above_band_gap_eV": 0.02, "onset_of_direct_absorption_at_10_per_μm_eV": 4.34, "direct_absorption_at_589_nm_per_μm": 0, "efficiency_of_an_ideal_solar_cell_0.5_μm_thick_by_direct_absorption_percent": 0.0}, "ground_state": {"method": "r²SCAN+rVV10", "program": "dft", "energy_above_hull_meV_per_atom": 41, "magnetic_order": "none"}, "notes_on_the_results": {"notes": ["Every transition is moved up by 0.55 eV, which makes the least direct gap 4.20 eV, as in HSE06. The band gap in HSE06 is 4.17 eV, and without phonons nothing is absorbed between the two.", "The transition across r²SCAN+rVV10's least direct gap, at the zone-boundary point k = (0, 0, 1.5), is weak: its Kane energy 2|p|²/m is 0.93 eV, as a mean over polarisations (0.00 across c and 2.8 along c). The first transition at that point whose mean Kane energy is 1 eV or more lies 0.60 eV higher.", "Some polarisation reaches 1 per μm at 4.20 eV, and at 4.42 eV all of them do, a spread of 0.22 eV. By axis, it is first reached at 4.42 eV across c and 4.20 eV along c.", "Up to 11 eV, the mean ε₂, smoothed by 0.1 eV, has peaks of 9.2 at 4.8 eV, 5.4 at 6.6 eV and 5.3 at 7.0 eV.", "Spin–orbit coupling, which is left out, narrows the least direct gap by 0.14 eV, and may move the onsets by as much."]}, "run_times": {"this_property": ["HSE06 single point with band energies (10 atoms, 25 k-points, bands at 5 k-points): 22 s on 16 vCPUs (Intel Xeon).", "r²SCAN+rVV10 single point with independent-particle optics (10 atoms, 81 k-points, 85 bands, k·p interpolation between the k-points): 27 s on 4 vCPUs (Intel Xeon).", "r²SCAN+rVV10 single point with independent-particle optics (10 atoms, 81 k-points, 1 k-point for the optics, 25 empty bands): 34 s on 4 vCPUs (Intel Xeon).", "Together these used 9.9 vCPU-minutes."]}}